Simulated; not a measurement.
{"formula": "Ca3Cu2Zn2As4", "space_group": "P-3m1", "property": "point defect", "of": {"defect": "Li on Ca's site", "site": ["Ca", "2c", 0, 0, 0.2661]}, "method": {"name": "HSE06 supercell at one k-point, with the atoms held where r²SCAN left them after a search in PBEsol, and corrected for its size", "program": "VASP 6.6.1, with our DFT code for the band gap and the permittivities, and pydefect 0.10.1 for the correction"}, "notes": ["Only the nearest neighbours are listed, so longer bonds may be left out.", "A shallow level's depth isn't the hybrid's own, since the model takes its mass and permittivity from the study in r²SCAN."], "caution": "Some of these results are doubtful; see the notes after them.", "structure": {"cell": {"a": 4.155, "c": 14.911}, "sites": [["Ca", "1a", 0, 0, 0], ["Ca", "2c", 0, 0, 0.2661], ["Cu", "2d", "1/3", "2/3", 0.1347], ["Zn", "2d", "1/3", "2/3", 0.5616], ["As", "2d", "1/3", "2/3", 0.3876], ["As", "2d", "1/3", "2/3", 0.8669]], "relaxed_in": "r²SCAN", "starting_structure": "a calculated one from the Open Quantum Materials Database"}, "values": {"host_band_gap_eV": 0.67, "stable_charges": [0, -1], "transition_levels": [{"charges": "0/-1", "above_valence_band_eV": 0.0, "below_conduction_band_eV": 0.67, "kind": "shallow acceptor"}]}, "ground_state": {"method": "r²SCAN", "program": "our DFT code", "energy_above_hull_meV_per_atom": 0, "magnetic_order": "none"}, "notes_on_the_results": {"notes": ["Charges from +1 to −1 were calculated, in a supercell of 77 atoms whose images lie 11.0 Å apart. There, at one mean-value k-point, away from Γ, VASP relaxed nine defect structures with PBEsol, and then, with r²SCAN, the best at each charge that the defect held. A relaxation stops, often at its first step in the second functional, once it is predicted to gain under 4 meV more in the first or 8 meV in the second, and that gain is counted. One that runs out of steps may have up to 50 meV left. The size correction (after Kumagai and Oba) uses a static permittivity of 17 to 21 by axis, from our DFT code's perturbation theory with r²SCAN. That functional gives this crystal a direct gap of only 0.21 eV, so the permittivity is a rough one, from a coarse k-mesh that avoids the points of high symmetry. Of two sites it is on the one that is lowest at a charge of −1, by 0.09 eV in PBEsol. Its other charges were started only there, and on another site its levels may differ.", "VASP then ran HSE06 on two of the defect's structures and on the perfect cell, with the atoms held. Those are the states that were stable in r²SCAN or might become so, and the hybrid hasn't tested any other charge. The valence-band top is the perfect cell's highest level, moved by r²SCAN's step from its k-point to the true top, and the gap of 0.7 eV is HSE06's by our DFT code.", "As the Fermi level rises through the gap, the defect's charge goes from 0 to −1. (0/−1) is shallow: no deeper state of its hole was found, and a hydrogen-like model with a calculated band mass of 0.25 free-electron masses binds it by under 0.01 eV. No positive state was found to be stable in the gap.", "Counting from the valence-band top, the study from r²SCAN's energies, in the same gap, has (0/−1) shallow, under 0.01 eV from the valence-band top by a hydrogen-like model.", "At a charge of −1, it has 3 Cu at 2.96 to 2.99 Å, 6 As at 3.01 to 3.08 Å, 3 Zn at 3.54 to 3.59 Å and 1 Ca at 3.81 Å, where Ca had 6 As at 3.01 to 3.11 Å, 3 Cu at 3.10 Å, 3 Zn at 3.51 Å and 1 Ca at 3.97 Å.", "In HSE06 some of the charge is in a band at a charge of 0, so that state is left out.", "These further numbers aren't settled. A state at a charge of 0 isn't counted, since some of the charge is in a band. If it is counted, then by HSE06's own states, at 0 and −1, (0/−1) lies 0.26 eV inside the valence band. The energy of so spread a hole depends on the cell. At its one k-point, the perfect crystal's highest filled level lies 0.50 eV below the valence-band top, and the hole gains up to 0.08 eV by exchange with itself.", "The remaining notes are on the crystal's structure and ground state.", "In r²SCAN, a gap as narrow as this crystal's is often half the real one, or less."], "on_the_method": {"known_error": "Only two deep acceptors' levels were checked, which were 0.06 and 0.13 eV deeper than measured."}}, "run_times": {"this_property": ["Our DFT code, r²SCAN single point (11 atoms, 72 k-points): 8 s on 4 vCPUs (AMD EPYC).", "Our DFT code, HSE06 single point with band energies, 3 runs (11 atoms, 98 k-points): from 69 s (bands at 1 k-point) to 2.2 min (bands at 4 k-points) on 16 vCPUs (AMD EPYC), summing to 4.7 min.", "Our DFT code, r²SCAN single point with band energies (11 atoms, 98 k-points, bands at 4 k-points): 7 s on 4 vCPUs (AMD EPYC).", "Our DFT code, r²SCAN DFPT permittivity and Born charges with their ground state (11 atoms, 54 k-points): 3.0 min on 16 vCPUs (AMD EPYC).", "Our DFT code, r²SCAN DFPT Γ-point phonons with their ground state (11 atoms, 54 k-points): 8.1 min on 16 vCPUs (AMD EPYC).", "pydefect, finite-size charge corrections, 9 runs: 2 to 3 s each on 4 vCPUs (AMD EPYC), summing to 19 s.", "Its runs, timed or not, include those on the perfect crystal, and the semilocal search for the defect's structures."]}}